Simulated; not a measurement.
{"formula": "Ca3Mg7Ir4", "space_group": "C2/m", "property": "optical response and colour of a metal", "method": {"name": "r²SCAN", "program": "dft", "known_error": "In our tests on 21 metals, its reflectance near 633 nm missed the measured one by 4 percentage points in the median, but by 19 to 28 in copper, TiN and AuAl₂, and in an earlier test by 38 in VN."}, "notes": ["The spectrum is that of independent particles, without local fields or spin–orbit coupling. The free electrons' damping isn't calculated, but taken as 0.1 eV. The transitions between bands are smeared by 0.1 eV, and their lifetimes, which would smooth peaks and dips, are left out.", "A reflectance is a flat surface's at normal incidence, and the colour is that of its mirror reflection in daylight. They and ε are means over polarisations. The film is free-standing and has that mean ε, and the sunlight is AM1.5G. The sphere is far smaller than the wavelength, and a value for a range is a mean over photon energy. The dip is the lowest clear local minimum from 390 to 750 nm, and its place is only rough.", "The lowest plasmon is taken as the first energy at which ε₁ rises through zero with an ε₂ under 2, or under 5 if that zero is sharp. The strongest peak of energy loss can lie far higher. Over 8 eV ε₁ often grazes zero, so the plasmon can be many eV wide, and another zero could have counted. Its energy hasn't been tested against measurement."], "values": {"unscreened_plasma_energy_of_free_electrons_eV": 2.9, "least_unscreened_plasma_energy_over_polarisations_eV": 2.68, "polarisation_of_plasmon_and_onset": "in the direction in which the crystal conducts best", "lowest_plasmon_eV": 9.67, "interband_onset_eV": null, "reflectance_percent": {"450 nm": 56, "550 nm": 58, "633 nm": 58, "650 nm": 59}, "permittivity_at_633_nm": {"ε1": -4.6, "ε2": 19}, "dip_in_reflectance": {"wavelength_nm": 420, "reflectance_percent": 55}, "interband_ε2": {"0.5 eV": 78, "0.75 eV": 51, "1 eV": 34, "1.25 eV": 31, "1.5 eV": 24, "2 eV": 19, "3 eV": 12, "5 eV": 2.9}, "plasmonic_quality_−ε1/ε2_at_633_nm": 0.24, "colour_CIELAB": {"L*": 80, "a*": 0, "b*": 1, "C*": 1}, "sunlight_absorbed_by_an_opaque_piece_percent": 39, "daylight_through_a_10_nm_film_percent": 25, "width_of_hyperbolic_range_eV": 0.0, "absorption_of_a_small_sphere_in_water_um2_per_um3": {"400 to 700 nm": 17, "700 to 1350 nm": 5.2}, "mean_interband_ε2_from_800_to_2500_nm": 41}, "structure": {"cell": {"a": 16.059, "b": 4.311, "c": 10.284, "beta": 125.7}, "sites": [["Ca", "2a", 0, 0, 0], ["Ca", "4i", 0.3063, 0, 0.289], ["Mg", "2c", 0, 0, 0.5], ["Mg", "4i", 0.1697, 0, 0.4197], ["Mg", "4i", 0.3133, 0, 0.9814], ["Mg", "4i", 0.4877, 0, 0.7246], ["Ir", "4i", 0.1029, 0, 0.812], ["Ir", "4i", 0.3284, 0, 0.7321]], "relaxed_in": "r²SCAN", "starting_structure": "a calculated one from the Alexandria database"}, "ground_state": {"method": "r²SCAN", "program": "dft", "energy_above_hull_meV_per_atom": 69, "magnetic_order": "none"}, "notes_on_the_results": {"notes": ["The free electrons' plasma energy is 2.90 eV (3.0 along b, 3.0 at 8° from c and 2.7 nearly perpendicular to the bc plane). The plasmon is given for light polarised in the direction in which the crystal conducts best. That polarisation's ε₁ first rises through zero at 0.74 eV, but with an ε₂ of 39 that is too damped to count as a plasmon. The lowest zero that is sharp, or has little loss, is the plasmon at 9.67 eV.", "For light polarised in the direction in which the crystal conducts best, the ε₂ of the transitions between bands is already over 1 at 0.3 eV, the lowest energy that is looked at, so no onset is given. A clear window, in which it stays under 1 just above the plasmon, is looked for only where the plasmon lies under 5 eV.", "At 633 nm, depending on the polarisation, the reflectance runs from 55 to 62%, a contrast of 7 points.", "The absorption of a small sphere of it in water has no strong, clear peak between 0.5 and 5 eV, but rises to 162 μm² per μm³ by 5 eV. The sphere's plasmon needs ε₁ near −3.5 and a small ε₂.", "From 0.74 eV to 1.24 eV, ε₁ is negative for one polarisation and positive for another, and that is the widest of several such stretches. But to count as hyperbolic it has to be larger in size than ε₂ in both, and no such range is 0.05 eV wide. Within that stretch it comes nearest at 1.00 eV, where ε is −16 + 36i nearly perpendicular to the ab plane and 8.3 + 34i along b."]}, "run_times": {"this_property": ["r²SCAN single point with independent-particle optics (14 atoms, 240 k-points, 204 bands, k·p interpolation between the k-points): 88 s on 16 vCPUs (Intel Xeon)."]}}